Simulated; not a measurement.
{"series": "Permittivity and gap: perovskite SrTiO₃ with 4 M for Sr in 8 formula units, with its cations in a quasi-random order, as a (001) film at 0% biaxial strain", "what_changes": "M", "about": "These values are gathered from the members' own records, and the series may have further members that aren't given here. A pair of members is compared in the methods that have both. The methods disagree on it if two put it in opposite orders, each by more than any stated margin, and it's otherwise too close to tell if one is within that margin. Signs are counted likewise. A percentage is null where the mean size is within the margin. Agreement between methods doesn't show that they're right.", "quantities": [{"quantity": "1000 over the static permittivity normal to the film", "methods_and_checks": ["DFT in VASP at 0 K, in small ordered cells, from structures that the learned potential PET-MAD proposed. Each functional has its own relaxations. A ferroelectric cell's permittivity is that of one frozen domain. So a dopant or strain that makes it more polar can lower it here, and yet raise it at room temperature, by bringing the Curie point nearer. No such permittivity has a check against measurements. Of the checks against measurements that bear on such cells, r²SCAN+rVV10 passed 2 and missed 4, as the members' records say. It missed the check of changes with doping and alloying. A doped cell is one arrangement in one shape of cell, either of which can decide the sign of a change. Undoped SrTiO₃ is slightly ferroelectric here in r²SCAN+rVV10 and PBEsol, but not in the LDA, so a change that undoes this can raise its permittivity. The real crystal isn't polar even when cold, because of its ions' quantum motion, which is left out here."], "members": [{"member": "Ba", "note": "As the cell repeats, its added Ba atoms form an endless network of sites under 4 Å apart. By formal charges, its ions' shifts give a polarisation in µC/cm² of 18.1 in r²SCAN+rVV10, 18.9 in PBEsol and 12.4 in the LDA. Its own record lists a doubt.", "r²SCAN+rVV10": 9.7, "PBEsol": 9.3, "LDA": 4.0}, {"member": "Ca", "note": "As the cell repeats, its added Ca atoms form an endless network of sites under 4 Å apart. Its own record lists a doubt."}]}, {"quantity": "1000 over the mean static permittivity", "methods_and_checks": ["DFT in VASP at 0 K, in small ordered cells, from structures that the learned potential PET-MAD proposed. Each functional has its own relaxations. A ferroelectric cell's permittivity is that of one frozen domain. So a dopant or strain that makes it more polar can lower it here, and yet raise it at room temperature, by bringing the Curie point nearer. No such permittivity has a check against measurements. Of the checks against measurements that bear on such cells, r²SCAN+rVV10 passed 2 and missed 4, as the members' records say. It missed the check of changes with doping and alloying. A doped cell is one arrangement in one shape of cell, either of which can decide the sign of a change. Undoped SrTiO₃ is slightly ferroelectric here in r²SCAN+rVV10 and PBEsol, but not in the LDA, so a change that undoes this can raise its permittivity. The real crystal isn't polar even when cold, because of its ions' quantum motion, which is left out here."], "members": [{"member": "Ba", "note": "As the cell repeats, its added Ba atoms form an endless network of sites under 4 Å apart. By formal charges, its ions' shifts give a polarisation in µC/cm² of 18.1 in r²SCAN+rVV10, 18.9 in PBEsol and 12.4 in the LDA. Its own record lists a doubt.", "r²SCAN+rVV10": 9.2, "PBEsol": 8.8, "LDA": 3.8}, {"member": "Ca", "note": "As the cell repeats, its added Ca atoms form an endless network of sites under 4 Å apart. Its own record lists a doubt."}]}, {"quantity": "the permittivity between fields of ±1 MV/cm normal to the film", "methods_and_checks": ["DFT in VASP at 0 K, in small ordered cells, from structures that the learned potential PET-MAD proposed. Each functional has its own relaxations. Of the checks against measurements that bear on such cells, r²SCAN+rVV10 passed none and missed 1, as the members' records say. A doped cell is one arrangement in one shape of cell, either of which can decide the sign of a change."], "members": [{"member": "Ba", "note": "As the cell repeats, its added Ba atoms form an endless network of sites under 4 Å apart. The field switches it in every functional. Its own record lists a doubt.", "r²SCAN+rVV10": 273.0, "PBEsol": 282.0, "LDA": 256.0}, {"member": "Ca", "note": "As the cell repeats, its added Ca atoms form an endless network of sites under 4 Å apart. Its own record lists a doubt."}]}, {"quantity": "the gap, in eV", "methods_and_checks": ["DFT in VASP at 0 K, in small ordered cells, from structures that the learned potential PET-MAD proposed. Each functional has its own relaxations, but for the hybrids and any G₀W₀, which are on the r²SCAN+rVV10 structures. Of the checks against measurements that bear on such cells, HSE06 passed 1 and missed none, as the members' records say. A doped cell is one arrangement in one shape of cell, either of which can decide the sign of a change."], "members": [{"member": "Ba", "note": "As the cell repeats, its added Ba atoms form an endless network of sites under 4 Å apart. Its own record lists a doubt.", "r²SCAN+rVV10": 2.51, "PBEsol": 2.12, "LDA": 1.95, "HSE06": 3.62, "dielectric-dependent hybrid": 3.58}, {"member": "Ca", "note": "As the cell repeats, its added Ca atoms form an endless network of sites under 4 Å apart. Its own record lists a doubt.", "r²SCAN+rVV10": 2.45, "PBEsol": 2.11, "LDA": 2.08, "HSE06": 3.59, "dielectric-dependent hybrid": 3.57}], "agreement": {"margin": 0.02, "all methods": {"on_each_member's_sign": {"agree": 2, "disagree": 0}, "on_each_pair's_order": {"agree": 0, "disagree": 1}}, "PBEsol against r²SCAN+rVV10": {"on_each_member's_sign": {"agree": 2, "disagree": 0}, "on_each_pair's_order": {"agree": 0, "disagree": 0, "too_close_to_tell": 1}, "mean_difference": -0.365, "mean_absolute_difference_as_percent_of_the_mean_size": 14.7, "mean_absolute_difference_in_changes_between_members_as_percent_of_their_mean_size": 83.3}, "LDA against r²SCAN+rVV10": {"on_each_member's_sign": {"agree": 2, "disagree": 0}, "on_each_pair's_order": {"agree": 0, "disagree": 1}, "mean_difference": -0.465, "mean_absolute_difference_as_percent_of_the_mean_size": 18.8, "mean_absolute_difference_in_changes_between_members_as_percent_of_their_mean_size": 316.7}, "HSE06 against r²SCAN+rVV10": {"on_each_member's_sign": {"agree": 2, "disagree": 0}, "on_each_pair's_order": {"agree": 1, "disagree": 0}, "mean_difference": 1.12, "mean_absolute_difference_as_percent_of_the_mean_size": 45.4, "mean_absolute_difference_in_changes_between_members_as_percent_of_their_mean_size": 50.0}, "dielectric-dependent hybrid against r²SCAN+rVV10": {"on_each_member's_sign": {"agree": 2, "disagree": 0}, "on_each_pair's_order": {"agree": 0, "disagree": 0, "too_close_to_tell": 1}, "mean_difference": 1.09, "mean_absolute_difference_as_percent_of_the_mean_size": 44.2, "mean_absolute_difference_in_changes_between_members_as_percent_of_their_mean_size": 83.3}}}]}